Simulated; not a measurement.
{"formula": "Sr2FeUO6", "space_group": "P2_1/c", "property": "a calculation that gave no result", "of": {"calculation": "the phonons' Boltzmann equation", "settings": {"functional": "r2SCAN+U", "temperature": 300, "grain": 100}}, "method": {"name": "the phonons' Boltzmann equation, for the crystal as relaxed in r²SCAN+U (U = 2.5 eV on Fe and 1 eV on uranium)", "program": "dft"}, "notes": ["The remaining notes are on the crystal's structure and ground state.", "In our tests on oxides, the gap in r²SCAN with a U missed measured ones by 0.5 eV on average, and was about as often too wide as too narrow.", "r²SCAN+U can choose the wrong magnetic order, or give one to a crystal that really has none."], "caution": "The crystal's structure or ground state is in some doubt; see the notes after the results.", "structure": {"cell": {"a": 5.847, "b": 5.932, "c": 9.982, "beta": 125.72}, "sites": [["Sr", "4e", 0.2418, 0.0419, 0.7491], ["Fe", "2a", 0, 0, 0], ["U", "2d", 0.5, 0, 0.5], ["O", "4e", 0.1754, 0.2, 0.4591], ["O", "4e", 0.2581, 0.7171, 0.4576], ["O", "4e", 0.3261, 0.0224, 0.2457]], "relaxed_in": "r²SCAN+U (U = 2.5 eV on Fe and 1 eV on uranium)", "starting_structure": "a calculated one from the Materials Project"}, "ground_state": {"method": "r²SCAN+U", "program": "dft", "energy_above_hull_meV_per_atom": 45, "magnetic_order": "antiferromagnetic"}, "notes_on_the_results": {"notes": ["The conductivity isn't settled, since in 1 of the first 2 pairs of displaced supercells the electrons settled with other magnetic moments than the crystal's at rest.", "The remaining notes are on the crystal's structure and ground state.", "The crystal lies 45 meV per atom above another structure of this formula, one from the Materials Project in space group P2_1/c too, with much the same sites but 2% smaller in volume.", "The lowest calculated mixture of competing phases rests on the fitted energy of Fe, with which that metal's compounds are usually off by 0.1 eV for each of its atoms, and seldom by over 0.3. Alloys and other metal-rich compounds of Fe are left out in r²SCAN+U, and one of them might lower the mixture."]}, "run_times": {"this_calculation": ["Drawing of randomly displaced supercells: 2 s on 4 vCPUs (AMD EPYC).", "r²SCAN+U single point, 4 runs (2×2×2 k-mesh, spin-polarised): from 97 s (60 atoms) to 18 min (100 atoms) on 16 vCPUs, summing to 31 min.", "Together these used 8.4 vCPU-hours."]}}